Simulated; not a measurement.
{"property": "capture of carriers at a defect's level", "host": "β-Si₃N₄", "formula": "Si3N4", "space_group": "P6_3/m", "defect": "an interstitial H next to an interstitial O", "symbol": "H_i–O_i", "level": "(+1/0)", "series": ["Capture at the levels of H_i–O_i in β-Si₃N₄", "Capture at the (+1/0) level of H_i in β-Si₃N₄, alone and with a neighbouring defect", "Capture at the (+1/0) level of O_i in β-Si₃N₄, alone and with a neighbouring defect"], "method": "Every value is calculated by DFT, and not measured, in our plane-wave PAW DFT code. Each is under its method's name: the screened hybrid HSE06; DD-r²SCAN, which is r²SCAN with a share of 1/ε∞ = 0.248 of unscreened exact exchange; the middle-range hybrid HISS; or plain r²SCAN, whose gap is too narrow. The cell has 168 sites, on r²SCAN's lattice, with one mean-value k-point and smooth cutoffs centred on 510 eV (HSE06 and HISS) and 540 eV (DD-r²SCAN and r²SCAN). Each charge's start came from a search of many sites, shapes and spins in r²SCAN and HSE06, on an earlier build. HSE06 relaxed those starts. To find two states that a downhill path joins, one charge's structure is then given the other charge and relaxed. Each method relaxed both states at those spins, and followed each along the line through the minima, with closed shells kept unpolarised. Lower electronic states were searched for at both minima's structures, and not at the other points. The points take a looser SCF tolerance than the default, which moved a test's energy by under 0.2 meV. Where the carrier leaves its orbital on the defect, the difference of the two curves is extended as a straight line. Levels have Kumagai and Oba's correction (Phys. Rev. B 89, 195205), and count from that method's own band edges. The ions beyond the cell are added, as a second vibration that a point charge displaces, to the relaxation energies, Huang–Rhys factors, light, barriers and cross-sections. Cross-sections follow Alkauskas, Yan and Van de Walle (Phys. Rev. B 90, 075202), on each method's anharmonic curves. All take HSE06's electron–phonon coupling with the bands within 26 meV of the edge, uncorrected for the cell's charge, and a point charge's Sommerfeld factor at HSE06's harmonic mean mass. That analysis is by our own code. There is no spin–orbit coupling, dispersion term, vibrational entropy or narrowing of the gap by vibrations.", "lab_check": {"result": "This kind missed most of the marks that were set before it was compared with measurements. Only its levels passed. The figures are HSE06's, mostly for Si, Ge and GaN, and no gate oxide or silicon nitride was checked.", "levels": "Passed in HSE06 and DD-r²SCAN, and missed in the other two. 55 of 57 were found, and missed by 0.13 eV on average (10% of the gap), and by up to 0.67. DD-r²SCAN's missed by 0.13, HISS's by 0.18 and r²SCAN's by 0.28. Differences within a host missed by 0.14 eV, which is 90% of their mean size, though those over 0.2 eV had the right sign in 93% of pairs. The only three in oxides (Ga₂O₃ and ZnO) were all about 0.4 eV too shallow (34 to 71% of their depth). HSE06's gaps of GaN and AlN are 8% too narrow, and the other hybrids' 5 to 16% too wide. Oxides' gaps may be further off.", "relaxation_energies": "Missed. 20 were too large by 0.17 eV on average (53% of the measured mean), as an offset and not a factor, and the other hybrids' were larger still. In GaN about 0.07 eV of that comes from how the measured ones are defined. Changes within a host were good to 28%, and those over 0.1 eV had the right sign in 96% of pairs. Ten phonon energies were 37% too low, largely as they leave out the ions beyond the cell.", "light": "Missed. All 16 energies were too low, by 0.45 eV on average (17%; DD-r²SCAN's missed by 12% and HISS's by 11%) and by up to 1.3 in ZnO, though changes over 0.2 eV within a host all had the right sign. Ten widths in GaN were within 11% on average, but their order was unreliable.", "cross_sections": "Missed badly. 30 of 44 got a value. The 16 that release under three times their relaxation energy were off by a median factor of 10, and by up to 10⁵. The other 14 were off by a median factor of about 6,000, and by up to 10¹⁰ or more, nearly all too low, as were all 7 at attractive centres.", "barriers": "Missed. The cross-sections' own had a value for only 11, which missed by 0.02 eV on average, or as much as their size. Of the 16 classical barriers on the curves, 8 were under 0.1 eV, and the rest were 0.12 to 2.3 eV. So a high barrier or a small cross-section here doesn't show that the real capture is slow."}, "known_error": "A random sample, of 69 levels of 25 defects, was repeated in HSE06 in a cell about twice as large, at one k-point. In gaps over 2 eV the levels moved by 0.3% of the gap on average, the relaxation energies by 1.5% of their mean and the barriers by 5% of theirs. In narrower gaps those were 1.3%, 7% and 27%, the last mostly in a few cases. Cross-sections typically moved under twofold, but at worst by over 10⁵ (in Ge). By the later, fuller set of those repeats, about one in nine distances between the minima, and one in seven Huang–Rhys factors, moved by 10% or more. Searching 26 crossings in all coordinates changed their barriers by about 20% of their mean, and lowered 5 by over 0.1 eV. In a small cell, VASP's HSE06 repeated 172 sums of the two relaxation energies to 0.3% of their mean in the wider gaps, and to 0.5% in the narrower. In one more it ended in another electronic state, and was 55% higher. A barrier that rests on an extended curve is rough. Searching 61 defects again, with three times the random moves, found a lower state at 7 of their 183 stable charges (4%).", "definitions": "Q is the mass-weighted distance along the straight line from the higher charge's minimum (x = 0) to the lower's (x = 1). A charge's relaxation energy is its energy at the other's structure above its own minimum. Its phonon energy is from the cell's curvature along Q about that minimum, and its Huang–Rhys factor counts the phonons in its relaxation. A barrier on the curves is the least classical energy at which the two states meet, with the carrier at its band's edge. Tunnelling or a crossing off the line can make a real activation energy far lower, and a repulsive centre's field adds to it. Marcus's is (released − λ)²/4λ, for the mean relaxation energy λ, where the two are within twofold. A capture is inverted if it releases more than the final charge's relaxation energy. Light's energies are vertical ones, between the level and that band's edge. They're given where they lie in the gap and both charges keep the carrier on the defect, and don't show that it glows. A width is at half height, for a Gaussian. It takes one vibration along the line for all those in the cell, and so is narrower than they would give wherever soft and stiff ones both take part. A cross-section is for direct capture by many phonons alone, into one final structure, and is the coefficient over √(3kT/m), with the density-of-states mass. It leaves out capture through excited or hydrogen-like states, other vibrations, Auger capture and light, so a real one can be far larger. The carrier is taken to be in its band, though many oxides trap holes by themselves. A host's atom between the sites, with an empty site beside it, has sometimes just swung aside by about 1 Å, with its bonds whole. A small v is a vacancy.", "notes_with_values_in_HSE06_unless_they_name_another_method": ["Some of these results are doubtful; see the notes after them."], "band_gap_eV": {"HSE06": 5.77, "DD-r²SCAN": 6.95, "HISS": 6.62, "r²SCAN": 4.99}, "level_above_valence_band_eV": {"HSE06": 1.25, "DD-r²SCAN": 1.6, "HISS": 1.77, "r²SCAN": 0.35}, "distance_between_the_minima_u½Å": {"HSE06": 2.81, "DD-r²SCAN": 2.57, "HISS": 2.6, "r²SCAN": 2.98}, "longest_move_of_an_atom_Å": {"HSE06": 0.53, "DD-r²SCAN": 0.44, "HISS": 0.45, "r²SCAN": 0.48}, "part_of_each_relaxation_energy_from_ions_beyond_the_cell_eV": 0.21, "states": [{"charge": 1, "net_spin_μB": 0, "structure_in_HSE06": "One O lies between the sites, with 1 H at 0.97 Å and 1 N at 1.45 Å. One H lies between the sites, with 1 O at 0.97 Å and 2 N at 1.94 to 2.01 Å. Those two atoms are 0.97 Å apart.", "relaxation_is_a_rough_one_from_an_extended_curve_in": "HSE06", "relaxation_energy_eV": {"HSE06": 2.5, "DD-r²SCAN": 2.66, "HISS": 3.13, "r²SCAN": 1.25}, "phonon_energy_meV": {"HSE06": 101, "DD-r²SCAN": 106, "HISS": 113, "r²SCAN": 88}, "Huang_Rhys_factor": {"HSE06": 24.0, "DD-r²SCAN": 25.0, "HISS": 27.0, "r²SCAN": 13.0}}, {"charge": 0, "net_spin_μB": 1, "structure_in_HSE06": "One O lies between the sites, with 1 H at 0.97 Å, 4 N at 2.16 to 2.64 Å and 1 Si at 2.22 Å. One H lies between the sites, with 1 O at 0.97 Å, 6 N at 2.33 to 2.77 Å and 3 Si at 2.63 to 2.70 Å. Those two atoms are 0.97 Å apart.", "relaxation_energy_eV": {"HSE06": 3.97, "DD-r²SCAN": 4.23, "HISS": 4.33, "r²SCAN": 3.86}, "phonon_energy_meV": {"HSE06": 69, "DD-r²SCAN": 55, "HISS": 56, "r²SCAN": 61}, "Huang_Rhys_factor": {"HSE06": 57.0, "DD-r²SCAN": 75.0, "HISS": 75.0, "r²SCAN": 61.0}}], "electron_capture": {"reaction": "H_i–O_i(+1) + e⁻ → H_i–O_i(0)", "centre": "attractive", "energy_released_eV": {"HSE06": 4.51, "DD-r²SCAN": 5.35, "HISS": 4.86, "r²SCAN": 4.64}, "barrier_rests_on_an_extended_curve_in": "HSE06, DD-r²SCAN, HISS and r²SCAN", "barrier_on_the_curves_eV": {"HSE06": 0.02, "DD-r²SCAN": 0.17, "HISS": "0.0 to 0.4, by where the extension begins", "r²SCAN": 0.1}, "Marcus's_barrier_eV": {"HSE06": 0.13, "DD-r²SCAN": 0.26, "HISS": 0.09}, "emitted_light_eV": {"HSE06": 0.54, "DD-r²SCAN": 1.12, "HISS": 0.53, "r²SCAN": 0.78}, "no_cross_section": "No usable electron–phonon coupling was obtained."}, "hole_capture": {"reaction": "H_i–O_i(0) + h⁺ → H_i–O_i(+1)", "centre": "neutral", "energy_released_eV": {"HSE06": 1.25, "DD-r²SCAN": 1.6, "HISS": 1.77, "r²SCAN": 0.35}, "barrier_rests_on_an_extended_curve_in": "r²SCAN", "barrier_on_the_curves_eV": {"HSE06": 0.48, "DD-r²SCAN": 0.26, "HISS": 0.3, "r²SCAN": 0.97}, "Marcus's_barrier_eV": {"HSE06": 0.3, "DD-r²SCAN": 0.25, "HISS": 0.26}, "absorbed_light_that_frees_the_carrier_eV": {"HSE06": 5.22, "DD-r²SCAN": 5.83, "HISS": 6.09, "r²SCAN": 4.2}, "doubts_on_the_cross_section": "The coupling was taken at a minimum beyond the stretch over which the curves follow one orbital, so it may be another orbital's.", "direct_multiphonon_cross_section_at_300_K_cm²": {"HSE06": 1.7e-22, "r²SCAN": "under 1e-24"}, "in_HSE06": {"coupling_eV_per_u½Å": 0.011, "coupling_taken_at": "H_i–O_i(+1)", "Sommerfeld_factor_at_300_K": 1.0, "coefficient_at_300_K_cm³_per_s": 2e-15, "cross_section_cm²": {"150 K": "under 1e-24", "450 K": 9e-21}, "its_activation_energy_near_300_K_eV": 0.27}}, "agreement_between_methods": {"the_level_lies": {"in the gap's lower half": "HSE06, DD-r²SCAN, HISS and r²SCAN"}, "the_lower_barrier_on_the_curves_is": {"the electron's": "HSE06, DD-r²SCAN and r²SCAN"}, "the_electron's_capture_is": {"inverted": "HSE06, DD-r²SCAN, HISS and r²SCAN"}, "the_hole's_capture_is": {"not inverted": "HSE06, DD-r²SCAN, HISS and r²SCAN"}, "range_of_λ_among_the_hybrids_as_percent_of_its_mean": 14}, "atoms_in_HSE06": {"orbital_that_takes_the_carrier": "By Löwdin's projections at x = 0.4 and one k-point, which can make like atoms differ, it has 44% on N1 (mostly p) and 43% on O1 (mostly p), and 1% on the half of the atoms that is furthest from the defect.", "bonds_and_near_distances_that_change_most_Å_from_+1_to_0": ["N1–O1 1.452 → 2.158", "Si3–N1 1.876 → 1.755", "Si2–N1 1.880 → 1.759", "Si1–N1 1.894 → 1.774", "Si1–N5 1.686 → 1.762", "Si3–N4 1.711 → 1.739"], "columns": "atom | place at x = 0, in Å from the defect's middle | move to x = 1, in Å | moments at x = 0 and 1, in μB | Bader charges likewise", "nearest_atoms": ["O1 | -0.29 0.02 -0.39 | 0.43 0.10 -0.05 | 0.00 0.59 | -0.79 -0.89", "H1 | 0.29 -0.02 0.39 | -0.28 0.45 0.06 | 0.00 0.01 | 0.60 0.56", "N1 | -1.04 -1.22 -0.34 | -0.22 -0.30 0.00 | 0.00 0.27 | -1.48 -2.15", "N2 | 1.22 -1.65 1.10 | 0.03 -0.05 0.03 | 0.00 0.00 | -2.38 -2.39", "Si1 | 0.54 -2.26 -0.37 | -0.12 0.17 0.01 | 0.00 0.01 | 3.16 3.19", "N3 | 2.59 0.31 -0.35 | 0.07 0.00 0.00 | 0.00 0.04 | -2.38 -2.35", "Si2 | -2.08 -0.96 -1.90 | 0.02 -0.04 0.07 | 0.00 0.01 | 3.17 3.19", "Si3 | -2.09 -0.96 1.19 | 0.02 -0.05 -0.06 | 0.00 0.01 | 3.16 3.19", "N4 | -2.28 0.74 1.12 | 0.07 -0.02 -0.02 | 0.00 0.00 | -2.38 -2.39", "N5 | 0.17 -3.91 -0.35 | 0.01 0.07 0.00 | 0.00 0.00 | -2.40 -2.38"]}, "curves_in_HSE06": {"columns": "x | Q in u½Å | the cell's energy in eV above its own minimum, of H_i–O_i(+1) | of H_i–O_i(0). Brackets mark a point that the curve leaves out, as one charge's electrons are changing their state there or before it, and a dash one that wasn't obtained.", "points": ["-0.43 | -1.22 | 2.635 | –", "-0.33 | -0.94 | 1.429 | –", "-0.23 | -0.65 | 0.622 | –", "-0.14 | -0.41 | 0.228 | (4.546)", "0.00 | 0.00 | 0.000 | (3.765)", "0.20 | 0.56 | 0.306 | 2.438", "0.40 | 1.12 | 0.932 | 1.380", "0.60 | 1.69 | 1.514 | 0.653", "0.80 | 2.25 | 1.876 | 0.177", "1.00 | 2.81 | (2.085) | 0.000", "1.18 | 3.32 | (2.343) | 0.151", "1.36 | 3.83 | (2.786) | 0.582", "1.58 | 4.43 | (3.569) | 1.374", "1.81 | 5.10 | – | 2.565"]}, "repeats": {"HSE06_in_84_sites_at_one_k_point": {"note": "A relaxation energy is a rough one, from an extended curve.", "level_above_valence_band_eV": 1.24, "distance_u½Å": 2.79, "relaxation_energies_eV": [2.56, 4.11], "barriers_eV": {"electron": 0.02, "hole": 0.49}}, "HSE06_in_336_sites_at_one_k_point": {"note": "A relaxation energy is a rough one, from an extended curve.", "level_above_valence_band_eV": 1.26, "distance_u½Å": 2.84, "relaxation_energies_eV": [2.49, 3.97], "barriers_eV": {"electron": 0.02, "hole": 0.49}, "cross_sections_at_300_K_cm²": {"hole": 1.5e-22}}}, "host_crystal": {"primitive_cell_Å": ["0.0000 0.0000 -2.9061", "3.8027 -6.5865 0.0000", "-7.6055 0.0000 0.0000"], "supercell_matrix": [[0, 2, 1], [0, 1, -1], [-4, -1, 0]], "nearest_image_Å": 13.2, "means_over_directions_in_r²SCAN": {"optical_permittivity": 4.02, "static_permittivity": 7.75, "mean_longitudinal_optical_phonon_meV": 130}, "masses_of_one_band_and_valley_in_HSE06": {"electron": {"density_of_states": 0.71, "harmonic_mean": 0.47}, "hole": {"density_of_states": 1.0, "harmonic_mean": 0.96}}}, "notes_on_the_results": {"notes_with_values_in_HSE06_unless_they_name_another_method": ["At the other charge's structure H_i–O_i(+1) has a lower electronic state than the one whose values are given: by 0.92 eV in DD-r²SCAN (net spin 2 μB), 0.91 eV in HISS (net spin 2 μB) and 0.40 eV in r²SCAN (net spin 2 μB).", "H_i–O_i(0) is never the lowest charge (a negative U), by at least 0.02 eV: +1 and -1 are equal at 1.23 eV from the valence band's edge.", "In HSE06, HISS and r²SCAN the carrier changes its orbital on the defect between the minima. The curves keep to one orbital, so barriers beyond that change are less sure.", "In DD-r²SCAN and HISS an atom ended over 0.25 Å from its start, so the values are for another structure than HSE06's.", "In DD-r²SCAN the relaxation energy of H_i–O_i(+1) is from a calculated point that the curves leave out, where the carrier has partly spread. The extended curve passes above it, at 2.99 eV, since the spreading lowers that point and the extension can overshoot.", "In r²SCAN the relaxation energy of H_i–O_i(+1) is from a calculated point that the curves leave out, where the carrier has partly spread. The extended curve passes above it, at 4.65 eV, since the spreading lowers that point and the extension can overshoot, so the hole's barrier is rough."]}, "run_times": ["HSE06 relaxation and search for lower electronic states in our DFT code, 3 runs (170 atoms): 21 to 35 s each on one H200.", "HSE06 in our DFT code: both charges' relaxations, the points of both curves, and the searches for lower electronic states, 3 runs (86 to 338 atoms): 112 to 385 s each on one H200.", "HSE06 relaxation of the perfect supercell, and band edges in the primitive cell, in our DFT code, 3 runs (84 to 336 atoms): 9 to 15 s each on one H200.", "HSE06 electron–phonon couplings with the band edges in our DFT code, 2 runs (170 to 338 atoms): 51 to 137 s each on one H200.", "DD-r²SCAN in our DFT code: both charges' relaxations, the points of both curves, and the searches for lower electronic states (170 atoms): 198 s on one H200.", "DD-r²SCAN relaxation of the perfect supercell, and band edges in the primitive cell, in our DFT code (168 atoms): 16 s on one H200.", "HISS in our DFT code: both charges' relaxations, the points of both curves, and the searches for lower electronic states (170 atoms): 202 s on one H200.", "HISS relaxation of the perfect supercell, and band edges in the primitive cell, in our DFT code (168 atoms): 27 s on one H200.", "r²SCAN in our DFT code: both charges' relaxations, the points of both curves, and the searches for lower electronic states (170 atoms): 354 s on 32 vCPUs (AMD EPYC).", "r²SCAN relaxation of the perfect supercell, and band edges in the primitive cell, in our DFT code (168 atoms): 9 s on 32 vCPUs (AMD EPYC).", "two points in the RPA on HSE06's orbitals in our DFT code, in the small cell, 2 runs (86 atoms): 114 to 204 s each on one H200."]}